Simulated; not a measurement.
{"formula": "TiCo2Pt", "space_group": "P4/mmm", "property": "optical response and colour of a metal", "method": {"name": "r²SCAN", "program": "dft", "known_error": "In our tests on 21 metals, its reflectance near 633 nm missed the measured one by 4 percentage points in the median, but by 19 to 28 in copper, TiN and AuAl₂, and in an earlier test by 38 in VN."}, "notes": ["The spectrum is that of independent particles, without local fields or spin–orbit coupling. The free electrons' damping isn't calculated, but taken as 0.1 eV. The transitions between bands are smeared by 0.1 eV, and their lifetimes, which would smooth peaks and dips, are left out.", "A reflectance is a flat surface's at normal incidence, and the colour is that of its mirror reflection in daylight. They and ε are means over polarisations. The film is free-standing and has that mean ε, and the sunlight is AM1.5G. The sphere is far smaller than the wavelength, and a value for a range is a mean over photon energy. The dip is the lowest clear local minimum from 390 to 750 nm, and its place is only rough.", "These are the figures of the magnetic order that is given, and can change much with that order. The plasma energy and colour can be far off if the moments are false.", "The lowest plasmon is taken as the first energy at which ε₁ rises through zero with an ε₂ under 2, or under 5 if that zero is sharp. The strongest peak of energy loss can lie far higher. Over 8 eV ε₁ often grazes zero, so the plasmon can be many eV wide, and another zero could have counted. Its energy hasn't been tested against measurement.", "The remaining notes are on the crystal's structure and ground state.", "r²SCAN puts the magnetic metals Cr, Fe and Co too low in energy beside many of their compounds, so one that has been made can seem unstable, most of all where that element is among its competing phases.", "r²SCAN can give a metal moments that are too large, or that the real one lacks, and can choose the wrong order."], "structure": {"cell": {"a": 3.692, "c": 3.787}, "sites": [["Ti", "1a", 0, 0, 0], ["Co", "2e", 0, 0.5, 0.5], ["Pt", "1c", 0.5, 0.5, 0]], "relaxed_in": "r²SCAN", "starting_structure": "a calculated one from the Alexandria database"}, "values": {"unscreened_plasma_energy_of_free_electrons_eV": 3.81, "polarisation_of_plasmon_and_onset": "none, as they are those of the mean ε", "lowest_plasmon_eV": 11.81, "interband_onset_eV": null, "reflectance_percent": {"450 nm": 62, "550 nm": 67, "633 nm": 66, "650 nm": 65}, "permittivity_at_633_nm": {"ε1": 15, "ε2": 56}, "dip_in_reflectance": {"wavelength_nm": 460, "reflectance_percent": 62}, "interband_ε2": {"0.5 eV": 28, "0.75 eV": 17, "1 eV": 14, "1.25 eV": 21, "1.5 eV": 33, "2 eV": 56, "3 eV": 28, "5 eV": 6.7}, "colour_CIELAB": {"L*": 85, "a*": -1, "b*": 4, "C*": 4}, "sunlight_absorbed_by_an_opaque_piece_percent": 40, "daylight_through_a_10_nm_film_percent": 8, "width_of_hyperbolic_range_eV": 0.0, "absorption_of_a_small_sphere_in_water_um2_per_um3": {"400 to 700 nm": 7.4, "700 to 1350 nm": 1.9}, "mean_interband_ε2_from_800_to_2500_nm": 21}, "ground_state": {"method": "r²SCAN", "program": "dft", "energy_above_hull_meV_per_atom": 10, "magnetic_order": "ferrimagnetic"}, "notes_on_the_results": {"notes": ["The mean ε₁ first rises through zero at 0.68 eV, but with an ε₂ of 24 that is too damped to count as a plasmon. The lowest zero that is sharp, or has little loss, is the plasmon at 11.81 eV.", "Up to 8 eV, the mean ε₂ of the transitions between bands has a local peak of 56 at 2.0 eV. It is already over 1 at 0.3 eV, the lowest energy that is looked at, so no onset is given. A clear window, in which it stays under 1 just above the plasmon, is looked for only where the plasmon lies under 5 eV.", "The absorption of a small sphere of it in water has no strong, clear peak between 0.5 and 5 eV, but rises to 78 μm² per μm³ by 5 eV. The sphere's plasmon needs ε₁ near −3.5 and a small ε₂.", "From 2.08 eV to 2.17 eV, ε₁ is negative for one polarisation and positive for another. But to count as hyperbolic it has to be larger in size than ε₂ in both, and no such range is 0.05 eV wide. Within that stretch it comes nearest at 2.12 eV, where ε is 2.9 + 53i across c and −2.2 + 46i along c."]}, "run_times": {"this_property": ["r²SCAN single point with independent-particle optics (4 atoms, 3,888 k-points, 972-point k-mesh for the optics, 71 bands, k·p interpolation between the k-points, spin-polarised): 91 s on 4 vCPUs (AMD EPYC)."]}}